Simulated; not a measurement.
{"property": "adsorption energy", "adsorbate": "MoO2Cl2", "adsorbate_name": "dichlorodioxomolybdenum", "adsorbate_formula": "Cl2MoO2", "surface": "bare bixbyite In₂O₃(111)", "series": ["Adsorption of compounds of Mo on bare bixbyite In₂O₃(111), changing the ligands", "Adsorption of MoO2Cl2 on bare oxides, changing the oxide", "Adsorption of MoO2Cl2 on bixbyite In₂O₃(111), changing how the surface is ended"], "definition": "The energy of the slab with one adsorbate, less those of the relaxed clean slab and the free adsorbate, so that a negative one means binding. It has no zero-point, thermal or spin–orbit term.", "method": "Plane-wave PAW DFT, with a dipole correction and Gaussian smearing of 0.01 eV, extrapolated to none. r²SCAN+rVV10 relaxed the slabs at a cutoff of 570 eV with the Γ point. rev-vdW-DF2, RPBE-D3, HSE06-D3 and ωB97M-V are self-consistent single points on those structures, at 510 eV (570 for ωB97M-V). D3 is the dftd3 library's, with zero damping for RPBE and Becke–Johnson damping for HSE06. The free adsorbate is in a box, at Γ. The DFT code's cutoffs are the middle of a smooth edge, and its single points have its search for lower electronic states. The slab's runs have no spin, and that with the adsorbate was tested for a magnetic state.", "slab": "The slab was cut from the bulk crystal, with 3 trilayers, of which the lowest is held. Its back is bare and relaxed. Its cell has 72 O and 48 In, and one adsorbate on one side, which is 0.56 per nm².", "search": "The learned potential PET-MAD with D3 and another learned potential proposed poses from 208 starts and 48 further moves. DFT took a few steps in 13 trials, and went on to relax 6. The search was for the whole molecule, and didn't look for its reactions, whose products may lie much lower. Starts were put in contact, so a barrier may lie between the gas and a structure here.", "known_errors": "Against 25 measured energies of small molecules on bare MgO, TiO₂ and ZnO, r²SCAN+rVV10 passed our check. It missed them by 0.12 eV on average (20% of their mean), always binding too strongly, and changes between like cases by 0.08 eV (23%). The other methods' errors in the energies were 9% in rev-vdW-DF2, 17% in RPBE-D3, 24% in HSE06-D3 and 19% in ωB97M-V. None of those adsorbates had Cl or Mo, so this case counts as unchecked. In 76 adsorptions of molecules on silicon and, less often, its oxide and nitride, mostly weak ones, the mean differences from our values corrected to CCSD(T) were 8% (0.05 eV) for r²SCAN+rVV10, 10% for rev-vdW-DF2, 12% for ωB97M-V, 15% for RPBE-D3 and 17% for HSE06-D3. In 70 random cases, two searches that were at least as thorough as this one differed by over 0.05 eV in five (by up to 1.2 eV, or about 50%), and in a sixth only one of them found a minimum with the molecule whole. So a lower structure is missed in a few per cent or more. In 25 cases, 1.3 to 2 times the area moved the energy by 0.02 eV on average (1%), and 0.19 at most. In 27 cases on nine crystalline faces, a slab half as thick again moved it by 0.01 eV on average (1%) and 0.08 at most, but on rutile TiO₂(110) the thickness moved it by up to 0.3 eV (12%).", "adsorption_energy_eV": {"r²SCAN+rVV10": -1.99, "rev-vdW-DF2": -1.52, "RPBE-D3": -1.42, "HSE06-D3": -2.11, "ωB97M-V": -1.97}, "agreement": "The 5 functionals agree on the sign. They span 0.69 eV, or 35% of r²SCAN+rVV10's value.", "lower_product_from_another_start": {"about": "So in r²SCAN+rVV10 the whole adsorbate is at best metastable. The barrier to this wasn't calculated and may be high, and other products may lie lower.", "binding": "It is split into ClMoO2 (bonded to the surface's In and O) and Cl (bonded to the surface's In). Within the adsorbate 1 Mo–Cl bond opened. Within the slab 3 In–O bonds opened and 1 In–O bond formed.", "energy_from_the_same_zero_eV": {"r²SCAN+rVV10": -3.65, "rev-vdW-DF2": -2.91, "RPBE-D3": -2.7, "HSE06-D3": -3.81, "ωB97M-V": -3.68}}, "log10_of_the_desorption_rate_per_s": {"about": "Only an estimate, which takes the binding energy for the barrier. Its prefactor of 1e16 per second is assumed, and could be off by two or three powers of ten. Each 0.1 eV of error in the energy is about another, and r²SCAN+rVV10 mostly binds too strongly, so the true rate is probably higher, and may lie outside the range. A reaction may come first.", "150 °C": {"r²SCAN+rVV10": -8, "range_over_the_functionals": [-9, -1]}, "300 °C": {"r²SCAN+rVV10": -1, "range_over_the_functionals": [-3, 4]}}, "in_r²SCAN+rVV10": {"geometry": {"about": "A bond here is a distance within 0.4 Å of the sum of two covalent radii, or 0.3 Å with H.", "binding": "Its Mo is bonded to 1 O of the surface; 1 of its Cl is bonded to 1 In of the surface; 1 of its O is bonded to 1 In of the surface.", "bonds_to_the_surface": {"adsorbate Mo (which had bonds to 2 Cl and 2 O) to surface O (which had bonds to 3 In)": {"ang": [2.0], "bond_index_ICOBI": [0.61]}, "adsorbate Cl (which had bonds to 1 Mo) to surface In (which had bonds to 5 O)": {"ang": [2.59], "bond_index_ICOBI": [0.42]}, "adsorbate O (which had bonds to 1 Mo) to surface In (which had bonds to 5 O)": {"ang": [2.31], "bond_index_ICOBI": [0.27]}}, "height_of_its_lowest_O_over_the_outermost_O_ang": 1.2, "its_most_changed_bonds_free_and_adsorbed_ang": {"Mo–Cl": [[2.249, 2.538], [2.249, 2.289]], "Mo–O": [[1.675, 1.736], [1.675, 1.671]]}, "largest_move_in_the_slab_but_for_H_ang": {"O": 0.19}, "shortest_distance_to_its_periodic_images_ang": 10.64}, "parts_of_the_energy_eV": {"straining_the_slab": 0.6, "straining_the_adsorbate": 1.61, "joining_the_two_in_those_shapes": -4.2}, "rVV10's_term_within_the_whole_eV": -0.43, "bader_charges_e": {"net_on_the_adsorbate's_atoms": -0.19, "at_its_closest_bonds_before_and_after": {"adsorbate Mo (which had bonds to 2 Cl and 2 O)": [2.46, 2.56], "surface O (which had bonds to 3 In)": [-1.23, -1.24], "adsorbate Cl (which had bonds to 1 Mo)": [-0.48, -0.62], "adsorbate O (which had bonds to 1 Mo)": [-0.75, -0.93]}}, "dipole_of_the_free_adsorbate_debye": 1.22, "shift_of_the_vacuum_level_on_adsorption_eV": 0.43, "vibrations": {"about": "Harmonic and unscaled. The slab is fixed but for atoms bonded to the adsorbate (unless 6.5 or more times as heavy as their partner), so some modes are partly the slab's. The zero-point change is with all of it fixed. The adsorbed list has only modes with over 12% of their kinetic energy on the adsorbate, so it may lack the Mo–O stretching against the surface, in which mostly the slab's lighter atom moves. Modes against the surface are rough, and those under 100 cm⁻¹ aren't listed.", "free_per_cm": [1036, 1007, 458, 440, 344, 240, 207, 177, 117], "adsorbed_per_cm": [1023, 887, 430, 412, 388, 341, 319, 252, 247, 224, 211, 173, 156, 113, 109], "change_of_zero_point_energy_on_adsorption_eV": 0.03}, "other_relaxed_structures": [{"binding": "Its Mo is bonded to 1 O of the surface; 1 of its Cl is bonded to 1 In of the surface; 1 of its O is bonded to 1 In of the surface. Within the slab 2 In–O bonds opened.", "closest_bonds": ["adsorbate Mo (which had bonds to 2 Cl and 2 O) to surface O (which had bonds to 4 In), 1.96 Å", "adsorbate Cl (which had bonds to 1 Mo) to surface In (which had bonds to 5 O), 2.55 Å"], "energy_from_the_same_zero_eV": -1.97}, {"binding": "Its Mo is bonded to 1 O of the surface; 1 of its O is bonded to 1 In of the surface.", "closest_bonds": ["adsorbate Mo (which had bonds to 2 Cl and 2 O) to surface O (which had bonds to 3 In), 2.01 Å", "adsorbate O (which had bonds to 1 Mo) to surface In (which had bonds to 5 O), 2.20 Å"], "energy_from_the_same_zero_eV": -1.95}], "structure": {"about": "In Å, from the slab's nearest atom, with z along the outward normal.", "cell_ang": [[14.324, 0.0, 0.0], [-7.162, 12.405, 0.0], [0.0, 0.0, 29.0]], "adsorbate": ["Mo 0.50 -0.03 1.93", "O -0.39 1.31 2.39", "O 2.11 0.46 1.52", "Cl -0.44 -2.35 1.55", "Cl 0.89 -0.96 3.99"], "nearest_atoms_of_the_slab": ["O 0.00 0.00 0.00", "In 1.94 0.87 -0.74", "In 0.10 -2.05 -0.97", "O 1.74 2.94 -0.22", "O -1.58 2.59 -0.12", "O 2.19 -1.36 -1.02", "O -0.02 -4.12 -1.20", "O -1.90 -1.49 -1.51", "O 3.86 1.50 -1.33", "In -2.00 0.62 -0.83"]}}, "orbital_levels_from_the_vacuum_eV": {"about": "A thin slab's edges differ from a thick crystal's, and may be those of either face. An empty level within 1.2 eV of the vacuum is left out.", "r²SCAN+rVV10": {"clean_slab_over_the_whole_zone": {"highest_filled": -6.5, "lowest_empty": -5.09}, "free_adsorbate": {"highest_filled": -8.68, "lowest_empty": -4.51}, "with_the_adsorbate_on_the_mesh": {"highest_filled": -6.94, "lowest_empty": -5.5, "shares_of_those_on_the_adsorbate": [0.0, 0.07]}}, "HSE06": {"clean_slab_over_the_whole_zone": {"highest_filled": -7.18, "lowest_empty": -4.79}, "free_adsorbate": {"highest_filled": -9.54, "lowest_empty": -4.26}, "with_the_adsorbate_on_the_mesh": {"highest_filled": -7.64, "lowest_empty": -5.22, "shares_of_those_on_the_adsorbate": [0.0, 0.06]}}}, "runs_below": "They are those on the slab with its adsorbate, and any that ran out of memory. The references' had like inputs, and are left out with their warnings. The first steps were stopped after six on purpose, which the DFT code can call a failure.", "run_times": ["relaxations with a learned potential, and not DFT (125 atoms): 29 s on one shared H100.", "search for poses with the learned potential PET-MAD-S 1.6.0 and D3 (125 atoms): 1,570 s on 16 vCPUs (AMD EPYC).", "r²SCAN+rVV10 first steps from several poses in the DFT code, 4 runs (125 atoms): 271 to 653 s each on 8 vCPUs (AMD EPYC).", "r²SCAN+rVV10 relaxation, 6 runs (125 atoms): 76 to 363 s each on 8 vCPUs (AMD EPYC).", "r²SCAN+rVV10 forces at displaced structures, for vibrations, in the DFT code (125 atoms): 2,121 s on 8 vCPUs (AMD EPYC).", "r²SCAN+rVV10 single point, 4 runs (125 atoms): 177 to 259 s each on 16 vCPUs (AMD EPYC).", "rev-vdW-DF2 and RPBE single points, 2 runs (125 atoms): 84 to 92 s each on 8 vCPUs (AMD EPYC).", "HSE06 single point, 2 runs (125 atoms): 20 to 22 s each on one H100.", "ωB97M-V single point, 2 runs (125 atoms): 31 to 32 s each on one H200."]}